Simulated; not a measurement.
{"formula": "V3Se4", "space_group": "C2/m", "property": "electric field gradients and quadrupole couplings", "method": {"name": "r²SCAN", "program": "dft", "known_error": "In our tests on 74 crystals, none a known magnet or with a U, 83 quadrupole couplings lay typically 10% from the measured ones, but small ones can be far off, and in four salts with nearly degenerate d orbitals Fe's Mössbauer splittings were mostly 1.6 to 3 times too large."}, "notes": ["The gradients are for atoms at rest. Vzz is the tensor's principal value of largest size. A coupling is the size of eQVzz/h, for the isotope's tabulated quadrupole moment Q (Stone, IAEA, INDC(NDS)-0833, 2021). A site's number counts its element's sites in the structure's order.", "The gradients are those of the magnetic state, whose order, uneven filling of the orbitals or slight distortion can give a site a gradient or an asymmetry that the structure's symmetry forbids. Where it makes a site's atoms differ, the largest is given. An NQR line leaves out the hyperfine field of that order, which would split it.", "The remaining notes are on the crystal's structure and ground state.", "r²SCAN can give a metal moments that are too large, or that the real one lacks, and can choose the wrong order.", "r²SCAN's large moments on V made several metals' volumes over 5% too large in our tests."], "caution": "Some of these results are doubtful; see the notes after them.", "values": {"sites": {"V1": {"Vzz_1e21_V_per_m2": 2.06, "asymmetry": 0.68, "Vzz_axis": "at 61° to its shortest bond (to Se)", "isotope": "51V", "quadrupole_coupling_size_MHz": 2.58, "highest_NQR_line_MHz": 0.526}, "V2": {"Vzz_1e21_V_per_m2": -2.7, "asymmetry": 0.14, "Vzz_axis": "towards a neighbouring Se", "isotope": "51V", "quadrupole_coupling_size_MHz": 3.4, "highest_NQR_line_MHz": 0.727}, "Se1": {"Vzz_1e21_V_per_m2": -4.01, "asymmetry": 0.76}, "Se2": {"Vzz_1e21_V_per_m2": -3.84, "asymmetry": 0.24}}}, "structure": {"cell": {"a": 13.622, "b": 3.601, "c": 6.352, "beta": 119.38}, "sites": [["V", "2a", 0, 0, 0], ["V", "4i", 0.2569, 0, 0.2226], ["Se", "4i", 0.1147, 0, 0.7815], ["Se", "4i", 0.3647, 0, 0.7036]], "relaxed_in": "r²SCAN", "starting_structure": "a calculated one from the Alexandria database"}, "ground_state": {"method": "r²SCAN", "program": "dft", "energy_above_hull_meV_per_atom": 0, "magnetic_order": "antiferromagnetic"}, "notes_on_the_results": {"notes": ["By Löwdin's projections, V1's d orbitals hold 3.75 electrons, and dxy + dx²−y² − (dxz + dyz)/2 − dz² is +0.18, with z along the axis of Vzz; V2's d orbitals hold 3.76 electrons, and dxy + dx²−y² − (dxz + dyz)/2 − dz² is −0.22, with z along the axis of Vzz. These counts move charge from anions to cations, so they compare only between sites with like neighbours, and to about 0.03 electron. A positive imbalance makes Vzz more positive, but uneven p orbitals, which aren't counted, often outweigh it.", "At Se1 and Se2, a coarser mesh of k-points may change the gradient by up to a quarter, or by 0.04 × 10²¹ V/m² where it is small.", "The remaining notes are on the crystal's structure and ground state.", "The crystal's relaxation moved far from the starting structure.", "In its magnetic order, a distortion strains the crystal by up to 1.1% and shifts atoms by up to 0.04 Å, which is averaged out in the structure that is given.", "The ground state's bands, in r²SCAN, touch or overlap only slightly, and that functional can close a real gap."]}, "run_times": {"this_property": ["r²SCAN single point with electric field gradients, 2 runs (14 atoms, spin-polarised): 50 s (336 k-points) and 1.9 min (720 k-points) on 16 vCPUs (AMD EPYC).", "r²SCAN single point (14 atoms, 336 k-points, spin-polarised): 54 s on 16 vCPUs (AMD EPYC).", "Together these used 58 vCPU-minutes."]}}